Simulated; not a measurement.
{"formula": "BiTe", "space_group": "P-3m1", "property": "electron–phonon coupling and superconductivity", "method": {"name": "An attempt at harmonic phonons and their coupling to the electrons by linear response in PBEsol, with spin–orbit coupling", "program": "dft", "known_error": "In our tests on 11 heavy superconductors it gave 0.4 to 3.4 times the measured transition temperatures, and typically 0.8 times."}, "notes": ["It's in PBEsol since the DFT code's linear response in r²SCAN doesn't take spin–orbit coupling."], "caution": "Some of these results are doubtful; see the notes after them.", "values": {"electron_phonon_coupling_lambda": null, "superconducting_temperature_K": null}, "structure": {"cell": {"a": 4.422, "c": 24.746}, "sites": [["Bi", "2c", 0, 0, 0.1277], ["Bi", "2d", "1/3", "2/3", 0.2911], ["Bi", "2d", "1/3", "2/3", 0.5335], ["Te", "2c", 0, 0, 0.3604], ["Te", "2d", "1/3", "2/3", 0.0593], ["Te", "2d", "1/3", "2/3", 0.7902]], "relaxed_in": "r²SCAN+rVV10", "starting_structure": "a measured one from the Crystallography Open Database"}, "ground_state": {"method": "r²SCAN+rVV10", "program": "dft", "energy_above_hull_meV_per_atom": 4, "magnetic_order": "none"}, "notes_on_the_results": {"notes": ["No value is given. On its mesh of k-points, and without spin–orbit coupling, PBEsol gives it a gap of about 0.2 eV, so the linear response wasn't started. The crystal may be a semiconductor, or a semimetal whose small pockets that mesh misses.", "The run wasn't on the structure given, but on the one to which it relaxes again in PBEsol without dispersion forces or spin–orbit coupling.", "The remaining notes are on the crystal's structure and ground state.", "The ground state's bands, in r²SCAN+rVV10, touch or overlap only slightly, and that functional can close a real gap.", "Spin–orbit coupling takes the ground state's density of states at the Fermi level from 0.02 to 0.07 per eV per atom."]}, "run_times": {"this_property": ["PBEsol single point (12 atoms, 25 k-points): 6 s on 4 vCPUs (AMD EPYC).", "PBEsol relaxation (12 atoms, 98 k-points, 7 steps): 26 s on 4 vCPUs (AMD EPYC).", "PBEsol relaxation (12 atoms, 144 k-points, 5 steps): 10 s on 16 vCPUs (AMD EPYC).", "Together these used 4.8 vCPU-minutes."]}}